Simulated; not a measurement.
{"formula": "Y5PdAl4", "space_group": "P4/mmm", "property": "vacancy", "of": {"defect": "Al vacancy", "site": ["Al", "2h", 0.5, 0.5, 0.101], "charge": 0}, "method": {"name": "r²SCAN supercell, relaxed in a fixed cell", "program": "dft", "known_error": "In 25 pure metals the vacancy's energy was 0.3 eV from the measured one on average and up to 1.1 eV off; no alloy or metallic compound was checked, and of magnetic compounds only two oxides, whose O vacancies were 0.3 and 0.9 eV too high."}, "notes": ["It is in a supercell of 80 atoms that repeats every 10.1 Å.", "In the compound the chemical potential of Al is at most its element's, and wherever it is lower, the vacancy costs less by as much.", "An element's sites are numbered in the order in which the structure lists them."], "values": {"formation_energy_with_its_atom_put_in_its_element_eV": 1.1, "the_same_with_no_atom_moved_eV": 1.31, "element_as": "fcc Al (space group Fm-3m)", "change_of_net_moment_muB": 0.0}, "structure": {"cell": {"a": 3.578, "c": 17.968}, "sites": [["Y", "1a", 0, 0, 0], ["Y", "2g", 0, 0, 0.2025], ["Y", "2g", 0, 0, 0.4059], ["Pd", "1d", 0.5, 0.5, 0.5], ["Al", "2h", 0.5, 0.5, 0.101], ["Al", "2h", 0.5, 0.5, 0.3035]], "relaxed_in": "r²SCAN", "starting_structure": "a calculated one from the Alexandria database"}, "ground_state": {"method": "r²SCAN", "program": "dft", "energy_above_hull_meV_per_atom": 41, "magnetic_order": "none"}, "notes_on_the_results": {"notes": ["Of the sites that DFT relaxed, the cheapest is Al1.", "Relaxing moves the nearest atoms: 8 Y by 0.09 Å inwards; 6 Al by 0.02 Å inwards on average.", "A learned potential (PET-OMat) gave DFT its first guesses, and found no other low minimum by pushing the atoms around this vacancy. Also relaxed: Al2, 0.07 eV higher (its largest move is Pd's 0.18 Å)."]}, "run_times": {"this_property": ["The learned potential PET-OMat, relaxations of a supercell with a vacancy (79 atoms, 2 defect positions): 48 s on 16 vCPUs (AMD EPYC).", "r²SCAN relaxation in a fixed cell, 3 runs (8 k-points): from 32 s (79 atoms, 8 steps) to 71 s (79 atoms, 5 steps) on 16 vCPUs, summing to 2.8 min.", "r²SCAN single point, 8 runs (79 atoms): from 22 s (8 k-points) to 2.0 min (8 k-points, spin-polarised) on 16 vCPUs, summing to 11 min.", "r²SCAN single point, 2 runs (10 atoms): 10 s (64 k-points) and 32 s (768 k-points) on 4 vCPUs (Intel Xeon).", "Together these used 3.9 vCPU-hours.", "Its runs, timed or not, include those on the perfect crystal, but not any shared ones behind its element's energy."]}}